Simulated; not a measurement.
{"material": "amorphous SiTiO₄ on InGaP₂", "family": "amorphous insulators on silicon, germanium and other cubic channels", "design": {"channel": "InGaP2", "host": "Si", "guest": "Ti", "share": 0.5, "nitrogen": 0}, "what": "one periodic stack of amorphous SiTiO₄ and InGaP₂(001), with two interfaces", "formula": "Ga24In24Ti23O104P40Si23", "method": "A stack is periodic, with two abrupt interfaces on InGaP₂(001), and has no native oxide, interlayer, hydrogen or fixed charge. Both of the channel's faces end in Ga and In. The insulator has just enough extra anions to take the electrons of the faces' cut bonds. The channel is an unstrained, ordered cell of eight atoms, and not a random alloy. The insulator was melted and quenched between the faces by the learned potential PET-MAD, with every mass set to 25 u, under restraints that keep the channel whole, its back bonds free of anions, the anions apart and the film unpolarised. Then r²SCAN relaxed it for up to about eight steps at one k-point, with the channel's inner planes held, and lined up the two sides by the potentials at their atoms. The insulator's edges are medians over 6 cells of the glass alone, which PET-MAD quenched and r²SCAN relaxed. They are from PBE0 with 1/ε∞ of exact exchange, in one snapshot of PET-MAD's zero-point and 300 K vibrations. The channel's edges are HSE06's at r²SCAN's lattice, with the valence edge raised as spin–orbit coupling raises r²SCAN's. The code is our DFT code, but for the channel's lattice and spin–orbit shift and the glass's ε∞, which are VASP's.", "check_against_measurements": {"summary": "This method failed its check, against internal photoemission from one group on 12 channels and photoemission from seven groups on silicon. Between channels, a change in the insulator's conduction edge over the channel's valence edge was 0.68 eV off (root mean square), where 0.5 was allowed and predicting no change gives 0.70. A change of insulator was 0.69 eV off for electrons, against 0.64, and 0.87 for holes, against 0.92. Without silica, both were about twice as far off as predicting no change. Against internal photoemission, the conduction edges of insulators other than silica lay 0.5 eV too low on silicon, on average, and 0.5 eV too high on germanium. Barriers for holes were 0.7 eV too high on average, and Al₂O₃'s and HfO₂'s on silicon 0.9 to 2.3 eV too high. Nine of the alloy channels weren't compared, SiGe among them. The channel's gap, which the barrier for electrons subtracts, is unchecked, as are the density, the permittivity and the bonds.", "properties": {}}, "caveats": ["The potential feels no long-range field, and it sets where the ions near the interface end up, and so the interface's dipole. Melting eight pairs again in r²SCAN moved their mean barriers by up to 0.7 eV, and the standard errors leave that out.", "A stack has a gap if r²SCAN gives it over 0.3 eV at its one k-point. The others are averaged in, and the mean is unsound if they are the majority.", "By our own rule, a cell is partly crystallised if its cations' strongest Bragg peak is over half a perfect crystal's. Glassy ones have 0.15 to 0.4 of it, and some lie between.", "The hybrid's gaps of these glasses can miss those of real films by about 2 eV either way. Silica's is 9.9 eV against a measured 8.9 (Afanas'ev and Stesmans, 2000)."], "this_stack": {"electron_barrier_ev": 1.173, "hole_barrier_ev": 3.66, "r2scan_gap_at_one_k_point_ev": 1.735}, "mean_of_all_stacks": {"electron_barrier_ev": 1.81, "hole_barrier_ev": 3.028, "percent_with_a_gap": 100.0}, "partly_crystallised": false, "strongest_bragg_peak_of_the_cations": 0.271, "mean_atom_of_the_channel_faces": {"bonds_to_insulator_anions": 2.438, "bonds_to_insulator_cations": 0.312, "bonds_along_the_face": 0.0, "share_with_under_four_bonds": 0.0}, "largest_force_left_ev_angstrom": 0.115, "quench_ps": 13.8, "structure_from_learned_potential": {"lattice_angstrom": [[11.355, 0.0, 0.0], [0.0, 11.355, 0.0], [0.0, 0.0, 31.889]], "sites_fractional": [["Ga", 0.9584, 0.9748, 0.4454], ["In", 0.2766, 0.2738, 0.4439], ["Ga", 0.0023, 0.483, 0.4359], ["In", 0.2109, 0.7127, 0.4517], ["Ga", 0.5213, 0.0234, 0.4407], ["In", 0.7508, 0.2501, 0.4396], ["Ga", 0.5158, 0.4955, 0.4353], ["In", 0.741, 0.7433, 0.4531], ["P", 0.1214, 0.3635, 0.3954], ["P", 0.3823, 0.126, 0.3991], ["P", 0.107, 0.8657, 0.4058], ["P", 0.3782, 0.6258, 0.4042], ["P", 0.6248, 0.3738, 0.3918], ["P", 0.8852, 0.122, 0.3987], ["P", 0.6138, 0.8682, 0.4029], ["P", 0.8838, 0.6269, 0.4035], ["Ga", 0.9984, 0.2455, 0.3542], ["In", 0.2431, 0.9928, 0.3584], ["Ga", 0.9974, 0.7489, 0.3574], ["In", 0.2522, 0.5018, 0.3549], ["Ga", 0.4987, 0.2486, 0.3541], ["In", 0.7459, 0.9941, 0.3566], ["Ga", 0.4957, 0.7515, 0.3576], ["In", 0.7589, 0.5083, 0.3542], ["P", 0.1144, 0.125, 0.3116], ["P", 0.3856, 0.375, 0.3116], ["P", 0.1144, 0.625, 0.3116], ["P", 0.3856, 0.875, 0.3116], ["P", 0.6144, 0.125, 0.3116], ["P", 0.8856, 0.375, 0.3116], ["P", 0.6144, 0.625, 0.3116], ["P", 0.8856, 0.875, 0.3116], ["Ga", 0.0, 0.0, 0.2671], ["In", 0.25, 0.25, 0.2671], ["Ga", 0.0, 0.5, 0.2671], ["In", 0.25, 0.75, 0.2671], ["Ga", 0.5, 0.0, 0.2671], ["In", 0.75, 0.25, 0.2671], ["Ga", 0.5, 0.5, 0.2671], ["In", 0.75, 0.75, 0.2671], ["P", 0.1144, 0.375, 0.2225], ["P", 0.3856, 0.125, 0.2225], ["P", 0.1144, 0.875, 0.2225], ["P", 0.3856, 0.625, 0.2225], ["P", 0.6144, 0.375, 0.2225], ["P", 0.8856, 0.125, 0.2225], ["P", 0.6144, 0.875, 0.2225], ["P", 0.8856, 0.625, 0.2225], ["Ga", 0.0, 0.25, 0.178], ["In", 0.25, 0.0, 0.178], ["Ga", 0.0, 0.75, 0.178], ["In", 0.25, 0.5, 0.178], ["Ga", 0.5, 0.25, 0.178], ["In", 0.75, 0.0, 0.178], ["Ga", 0.5, 0.75, 0.178], ["In", 0.75, 0.5, 0.178], ["P", 0.1144, 0.125, 0.1335], ["P", 0.3856, 0.375, 0.1335], ["P", 0.1144, 0.625, 0.1335], ["P", 0.3856, 0.875, 0.1335], ["P", 0.6144, 0.125, 0.1335], ["P", 0.8856, 0.375, 0.1335], ["P", 0.6144, 0.625, 0.1335], ["P", 0.8856, 0.875, 0.1335], ["Ga", 0.0012, 0.0003, 0.0925], ["In", 0.2611, 0.2453, 0.088], ["Ga", 0.9989, 0.5012, 0.0919], ["In", 0.2557, 0.7478, 0.0895], ["Ga", 0.5027, 0.9997, 0.0875], ["In", 0.7389, 0.2558, 0.0863], ["Ga", 0.5011, 0.5022, 0.0867], ["In", 0.7533, 0.7454, 0.0897], ["P", 0.1281, 0.3921, 0.0523], ["P", 0.4067, 0.131, 0.0425], ["P", 0.1197, 0.8813, 0.0492], ["P", 0.3878, 0.6302, 0.0414], ["P", 0.6088, 0.3832, 0.0391], ["P", 0.8872, 0.1209, 0.0491], ["P", 0.6316, 0.8718, 0.0415], ["P", 0.8837, 0.6166, 0.0456], ["Ga", 0.0078, 0.26, 0.0167], ["In", 0.2404, 0.0261, 0.0089], ["Ga", 0.0166, 0.7369, 0.0106], ["In", 0.2309, 0.528, 0.9967], ["Ga", 0.5029, 0.2734, 0.9807], ["In", 0.8013, 0.9689, 0.9999], ["Ga", 0.5249, 0.7379, 0.9984], ["In", 0.7652, 0.4828, 0.9939], ["O", 0.899, 0.1473, 0.866], ["O", 0.611, 0.2717, 0.5917], ["Si", 0.5686, 0.2612, 0.718], ["Ti", 0.6038, 0.588, 0.5313], ["Si", 0.0698, 0.2824, 0.6648], ["O", 0.6899, 0.0619, 0.6305], ["O", 0.3265, 0.5114, 0.6995], ["Si", 0.41, 0.9856, 0.6257], ["O", 0.4489, 0.1868, 0.7249], ["Si", 0.5986, 0.1732, 0.6283], ["Ti", 0.2857, 0.322, 0.8386], ["O", 0.0795, 0.1395, 0.6585], ["O", 0.8167, 0.5319, 0.5456], ["O", 0.6178, 0.5725, 0.4711], ["Ti", 0.2083, 0.6503, 0.8991], ["O", 0.0351, 0.0124, 0.9131], ["O", 0.9732, 0.4611, 0.7784], ["O", 0.0715, 0.5573, 0.8937], ["O", 0.5478, 0.3983, 0.7287], ["Si", 0.5773, 0.8931, 0.9186], ["O", 0.2023, 0.3375, 0.6665], ["Si", 0.784, 0.771, 0.8681], ["Ti", 0.0824, 0.0489, 0.5361], ["O", 0.2242, 0.1614, 0.7245], ["O", 0.5804, 0.6057, 0.9685], ["O", 0.7728, 0.6367, 0.8514], ["Si", 0.8214, 0.8736, 0.7811], ["O", 0.846, 0.2634, 0.7966], ["Ti", 0.3241, 0.6835, 0.5473], ["O", 0.5979, 0.1565, 0.4629], ["O", 0.4361, 0.1786, 0.5256], ["O", 0.3416, 0.6647, 0.762], ["O", 0.7893, 0.8634, 0.8296], ["O", 0.6904, 0.2002, 0.8922], ["O", 0.1318, 0.5997, 0.7349], ["O", 0.6211, 0.991, 0.7127], ["O", 0.052, 0.4213, 0.5455], ["O", 0.3364, 0.3055, 0.7832], ["O", 0.1844, 0.8057, 0.7852], ["O", 0.8518, 0.5191, 0.938], ["O", 0.481, 0.6801, 0.533], ["Si", 0.9583, 0.132, 0.9115], ["O", 0.5423, 0.5939, 0.8773], ["Si", 0.1618, 0.4594, 0.5143], ["O", 0.6674, 0.3767, 0.8512], ["O", 0.7688, 0.4255, 0.7336], ["O", 0.2116, 0.3375, 0.4972], ["Ti", 0.529, 0.2798, 0.8813], ["O", 0.7006, 0.3248, 0.5004], ["O", 0.4062, 0.843, 0.8104], ["Si", 0.2075, 0.0716, 0.82], ["O", 0.7311, 0.7146, 0.5206], ["O", 0.5434, 0.389, 0.9341], ["Ti", 0.8148, 0.2771, 0.8512], ["O", 0.8577, 0.7533, 0.5916], ["O", 0.1589, 0.7976, 0.9085], ["O", 0.0296, 0.2509, 0.9216], ["O", 0.9038, 0.3874, 0.4674], ["Si", 0.2672, 0.6268, 0.7206], ["O", 0.1146, 0.5467, 0.4745], ["O", 0.6719, 0.8061, 0.8966], ["O", 0.1789, 0.4389, 0.8335], ["O", 0.0099, 0.3371, 0.623], ["O", 0.419, 0.3889, 0.8642], ["Ti", 0.4905, 0.5386, 0.9274], ["O", 0.1713, 0.2034, 0.828], ["O", 0.2931, 0.9877, 0.6548], ["O", 0.9979, 0.067, 0.4907], ["Si", 0.6451, 0.4971, 0.7398], ["O", 0.7968, 0.0078, 0.7661], ["O", 0.2257, 0.0359, 0.5114], ["Si", 0.2835, 0.4502, 0.6556], ["O", 0.4527, 0.1654, 0.8494], ["O", 0.4669, 0.1176, 0.6269], ["Ti", 0.3773, 0.0256, 0.5263], ["Ti", 0.5305, 0.4151, 0.5929], ["O", 0.8463, 0.1094, 0.9447], ["Si", 0.8456, 0.6739, 0.5483], ["Si", 0.0885, 0.8979, 0.7688], ["Ti", 0.9729, 0.4219, 0.9312], ["O", 0.4446, 0.3599, 0.461], ["O", 0.1179, 0.6617, 0.976], ["O", 0.6587, 0.2025, 0.9787], ["Si", 0.2057, 0.6893, 0.635], ["O", 0.4833, 0.1774, 0.9283], ["O", 0.6672, 0.1949, 0.7469], ["Ti", 0.4493, 0.9915, 0.8269], ["O", 0.9141, 0.3537, 0.9825], ["Si", 0.3042, 0.7445, 0.8031], ["Ti", 0.9951, 0.619, 0.7602], ["Ti", 0.8375, 0.3883, 0.5197], ["Ti", 0.034, 0.4994, 0.8405], ["O", 0.611, 0.2539, 0.6701], ["Si", 0.0162, 0.3038, 0.574], ["O", 0.3836, 0.9551, 0.5772], ["O", 0.2528, 0.7715, 0.5098], ["O", 0.622, 0.5455, 0.7866], ["O", 0.2581, 0.5391, 0.5386], ["O", 0.3962, 0.4195, 0.6261], ["Ti", 0.5324, 0.2805, 0.5008], ["O", 0.5756, 0.0195, 0.7936], ["O", 0.2749, 0.6748, 0.8468], ["O", 0.3031, 0.7308, 0.6012], ["O", 0.0933, 0.0065, 0.8011], ["O", 0.3247, 0.07, 0.7857], ["O", 0.2484, 0.7233, 0.6825], ["O", 0.4944, 0.8296, 0.952], ["O", 0.5174, 0.4279, 0.5353], ["Ti", 0.0173, 0.8576, 0.9236], ["O", 0.3388, 0.3226, 0.9779], ["O", 0.3283, 0.5817, 0.9323], ["Si", 0.3347, 0.19, 0.7547], ["O", 0.1972, 0.5462, 0.6331], ["O", 0.8843, 0.6474, 0.7191], ["Ti", 0.6525, 0.9296, 0.6623], ["O", 0.7454, 0.8014, 0.6736], ["O", 0.6542, 0.6097, 0.7087], ["O", 0.8836, 0.2789, 0.5566], ["O", 0.9203, 0.3954, 0.8678], ["O", 0.8473, 0.8818, 0.465], ["O", 0.9365, 0.8524, 0.9755], ["O", 0.2936, 0.0262, 0.9475], ["O", 0.2808, 0.0054, 0.8567], ["O", 0.1098, 0.9379, 0.721], ["Ti", 0.2056, 0.2746, 0.9505], ["O", 0.5092, 0.8925, 0.6426], ["O", 0.1348, 0.4198, 0.9532], ["Si", 0.7566, 0.7099, 0.7124], ["O", 0.4941, 0.9602, 0.884], ["Ti", 0.8938, 0.3452, 0.7505], ["O", 0.1324, 0.1739, 0.9903], ["O", 0.9885, 0.3054, 0.706], ["O", 0.6621, 0.9952, 0.9406], ["O", 0.9585, 0.8347, 0.7705], ["O", 0.2679, 0.2302, 0.899], ["Si", 0.7021, 0.1359, 0.9375], ["Si", 0.998, 0.7875, 0.5807], ["O", 0.4548, 0.952, 0.4859], ["O", 0.737, 0.785, 0.7555], ["O", 0.0162, 0.6434, 0.816], ["O", 0.9079, 0.7908, 0.8919], ["Si", 0.6641, 0.0539, 0.7557], ["O", 0.9862, 0.7012, 0.5374], ["O", 0.093, 0.1874, 0.5657], ["Ti", 0.3595, 0.0894, 0.9044], ["Ti", 0.1791, 0.049, 0.688], ["Ti", 0.6503, 0.5358, 0.8421], ["O", 0.0339, 0.9193, 0.5678], ["O", 0.0803, 0.7425, 0.6191], ["O", 0.612, 0.5474, 0.5903]]}, "structure_after_r2scan": {"lattice_angstrom": [[11.355, 0.0, 0.0], [0.0, 11.355, 0.0], [0.0, 0.0, 31.889]], "sites_fractional": [["Ga", 0.9555, 0.9744, 0.4456], ["In", 0.2693, 0.2711, 0.444], ["Ga", 0.9982, 0.4841, 0.4354], ["In", 0.2058, 0.7109, 0.4511], ["Ga", 0.5169, 0.0216, 0.4403], ["In", 0.747, 0.2482, 0.4392], ["Ga", 0.5115, 0.4927, 0.4348], ["In", 0.7388, 0.7465, 0.4528], ["P", 0.1172, 0.3627, 0.3954], ["P", 0.379, 0.1258, 0.3991], ["P", 0.1044, 0.8655, 0.4059], ["P", 0.3755, 0.6263, 0.4046], ["P", 0.6228, 0.3728, 0.3914], ["P", 0.8842, 0.122, 0.3989], ["P", 0.6107, 0.8678, 0.4026], ["P", 0.8814, 0.6291, 0.4035], ["Ga", 0.9967, 0.2444, 0.3537], ["In", 0.2419, 0.9913, 0.3583], ["Ga", 0.9968, 0.749, 0.3569], ["In", 0.2508, 0.5007, 0.3553], ["Ga", 0.4967, 0.2471, 0.3539], ["In", 0.7452, 0.9938, 0.3565], ["Ga", 0.4942, 0.7496, 0.3571], ["In", 0.7582, 0.5077, 0.3541], ["P", 0.1144, 0.125, 0.3116], ["P", 0.3856, 0.375, 0.3116], ["P", 0.1144, 0.625, 0.3116], ["P", 0.3856, 0.875, 0.3116], ["P", 0.6144, 0.125, 0.3116], ["P", 0.8856, 0.375, 0.3116], ["P", 0.6144, 0.625, 0.3116], ["P", 0.8856, 0.875, 0.3116], ["Ga", 0.0, 0.0, 0.2671], ["In", 0.25, 0.25, 0.2671], ["Ga", 0.0, 0.5, 0.2671], ["In", 0.25, 0.75, 0.2671], ["Ga", 0.5, 0.0, 0.2671], ["In", 0.75, 0.25, 0.2671], ["Ga", 0.5, 0.5, 0.2671], ["In", 0.75, 0.75, 0.2671], ["P", 0.1144, 0.375, 0.2225], ["P", 0.3856, 0.125, 0.2225], ["P", 0.1144, 0.875, 0.2225], ["P", 0.3856, 0.625, 0.2225], ["P", 0.6144, 0.375, 0.2225], ["P", 0.8856, 0.125, 0.2225], ["P", 0.6144, 0.875, 0.2225], ["P", 0.8856, 0.625, 0.2225], ["Ga", 0.0, 0.25, 0.178], ["In", 0.25, 0.0, 0.178], ["Ga", 0.0, 0.75, 0.178], ["In", 0.25, 0.5, 0.178], ["Ga", 0.5, 0.25, 0.178], ["In", 0.75, 0.0, 0.178], ["Ga", 0.5, 0.75, 0.178], ["In", 0.75, 0.5, 0.178], ["P", 0.1144, 0.125, 0.1335], ["P", 0.3856, 0.375, 0.1335], ["P", 0.1144, 0.625, 0.1335], ["P", 0.3856, 0.875, 0.1335], ["P", 0.6144, 0.125, 0.1335], ["P", 0.8856, 0.375, 0.1335], ["P", 0.6144, 0.625, 0.1335], ["P", 0.8856, 0.875, 0.1335], ["Ga", 0.9994, 0.0014, 0.0935], ["In", 0.2585, 0.2499, 0.0868], ["Ga", 0.9988, 0.5005, 0.092], ["In", 0.2546, 0.748, 0.0897], ["Ga", 0.5019, 0.9995, 0.0873], ["In", 0.7372, 0.2576, 0.0867], ["Ga", 0.4968, 0.5022, 0.0856], ["In", 0.749, 0.7483, 0.0898], ["P", 0.1259, 0.3984, 0.0491], ["P", 0.4028, 0.129, 0.0419], ["P", 0.1154, 0.8813, 0.0505], ["P", 0.3755, 0.6275, 0.0387], ["P", 0.6025, 0.3784, 0.0386], ["P", 0.8825, 0.1185, 0.0506], ["P", 0.6239, 0.871, 0.0408], ["P", 0.8747, 0.6105, 0.047], ["Ga", 0.0051, 0.2548, 0.0187], ["In", 0.2357, 0.0228, 0.0087], ["Ga", 0.9957, 0.7458, 0.0155], ["In", 0.2068, 0.5482, 0.9894], ["Ga", 0.4954, 0.2607, 0.9814], ["In", 0.7929, 0.9704, 0.0009], ["Ga", 0.5176, 0.7333, 0.9981], ["In", 0.7528, 0.4847, 0.9936], ["O", 0.895, 0.1284, 0.8675], ["O", 0.6053, 0.2695, 0.5926], ["Si", 0.5631, 0.252, 0.7183], ["Ti", 0.5956, 0.5877, 0.5301], ["Si", 0.0547, 0.2796, 0.6625], ["O", 0.6809, 0.0534, 0.6287], ["O", 0.3183, 0.5032, 0.6943], ["Si", 0.402, 0.9848, 0.6252], ["O", 0.4424, 0.1783, 0.7242], ["Si", 0.5932, 0.1681, 0.6283], ["Ti", 0.2775, 0.3136, 0.8373], ["O", 0.063, 0.1364, 0.6572], ["O", 0.8098, 0.5333, 0.5462], ["O", 0.6128, 0.5676, 0.4714], ["Ti", 0.2137, 0.6446, 0.8889], ["O", 0.0233, 0.9838, 0.9186], ["O", 0.9704, 0.4457, 0.7779], ["O", 0.0727, 0.5615, 0.8891], ["O", 0.5398, 0.3893, 0.7282], ["Si", 0.5699, 0.8795, 0.9156], ["O", 0.1884, 0.332, 0.6632], ["Si", 0.7842, 0.7542, 0.8688], ["Ti", 0.0769, 0.0521, 0.5355], ["O", 0.2151, 0.159, 0.7227], ["O", 0.5756, 0.5954, 0.9703], ["O", 0.768, 0.6204, 0.8513], ["Si", 0.8188, 0.8629, 0.7814], ["O", 0.8464, 0.2464, 0.7965], ["Ti", 0.3185, 0.6871, 0.545], ["O", 0.5951, 0.1534, 0.4631], ["O", 0.4297, 0.1775, 0.525], ["O", 0.3418, 0.6611, 0.7543], ["O", 0.8013, 0.847, 0.8307], ["O", 0.6852, 0.1896, 0.8917], ["O", 0.1284, 0.5859, 0.7333], ["O", 0.6207, 0.9876, 0.712], ["O", 0.0499, 0.4245, 0.5459], ["O", 0.3284, 0.2986, 0.782], ["O", 0.1799, 0.7972, 0.7791], ["O", 0.8437, 0.504, 0.9377], ["O", 0.4748, 0.6827, 0.5307], ["Si", 0.9513, 0.106, 0.9136], ["O", 0.537, 0.5815, 0.8793], ["Si", 0.1581, 0.4604, 0.5136], ["O", 0.6635, 0.3639, 0.8501], ["O", 0.7587, 0.4205, 0.7392], ["O", 0.2075, 0.3373, 0.4977], ["Ti", 0.523, 0.2703, 0.8802], ["O", 0.6931, 0.3247, 0.4998], ["O", 0.4004, 0.8401, 0.8046], ["Si", 0.2009, 0.0629, 0.8181], ["O", 0.7217, 0.7148, 0.5202], ["O", 0.5355, 0.3798, 0.9338], ["Ti", 0.8135, 0.2594, 0.8511], ["O", 0.8494, 0.7573, 0.5902], ["O", 0.1599, 0.7847, 0.9017], ["O", 0.0185, 0.2282, 0.9243], ["O", 0.8961, 0.3913, 0.4667], ["Si", 0.2595, 0.618, 0.7158], ["O", 0.1099, 0.5467, 0.4743], ["O", 0.666, 0.7948, 0.8933], ["O", 0.1704, 0.4302, 0.8334], ["O", 0.9934, 0.336, 0.6213], ["O", 0.4117, 0.3775, 0.8629], ["Ti", 0.4833, 0.5296, 0.9292], ["O", 0.1642, 0.1943, 0.8268], ["O", 0.2821, 0.9878, 0.6527], ["O", 0.9922, 0.0712, 0.4906], ["Si", 0.6328, 0.4902, 0.7415], ["O", 0.7913, 0.9984, 0.7681], ["O", 0.2194, 0.0379, 0.5103], ["Si", 0.2711, 0.4428, 0.6509], ["O", 0.4468, 0.1554, 0.8482], ["O", 0.4597, 0.1161, 0.6274], ["Ti", 0.3712, 0.0251, 0.5254], ["Ti", 0.5202, 0.4103, 0.5902], ["O", 0.8347, 0.0935, 0.9454], ["Si", 0.837, 0.6755, 0.5475], ["Si", 0.082, 0.8906, 0.7653], ["Ti", 0.9574, 0.3965, 0.9334], ["O", 0.438, 0.357, 0.4597], ["O", 0.0887, 0.6924, 0.9718], ["O", 0.6489, 0.1874, 0.978], ["Si", 0.1951, 0.6838, 0.6313], ["O", 0.4754, 0.1688, 0.9265], ["O", 0.6596, 0.1884, 0.7491], ["Ti", 0.4429, 0.9844, 0.8252], ["O", 0.9027, 0.3398, 0.9844], ["Si", 0.3032, 0.7396, 0.795], ["Ti", 0.9893, 0.602, 0.7579], ["Ti", 0.8285, 0.3913, 0.5182], ["Ti", 0.0249, 0.4915, 0.8408], ["O", 0.6118, 0.2414, 0.6714], ["Si", 0.0097, 0.3054, 0.5722], ["O", 0.3787, 0.9542, 0.5766], ["O", 0.244, 0.7764, 0.5089], ["O", 0.6025, 0.5375, 0.788], ["O", 0.256, 0.5413, 0.5368], ["O", 0.3826, 0.4085, 0.6217], ["Ti", 0.526, 0.2768, 0.4986], ["O", 0.5718, 0.0109, 0.7936], ["O", 0.2806, 0.6628, 0.8371], ["O", 0.2956, 0.7285, 0.5994], ["O", 0.0883, 0.9961, 0.7989], ["O", 0.3169, 0.0639, 0.7837], ["O", 0.2343, 0.7162, 0.6792], ["O", 0.4888, 0.8136, 0.949], ["O", 0.5101, 0.4249, 0.5334], ["Ti", 0.0177, 0.8216, 0.9292], ["O", 0.3316, 0.3136, 0.9753], ["O", 0.3174, 0.5773, 0.9301], ["Si", 0.3265, 0.184, 0.7529], ["O", 0.1864, 0.5406, 0.6288], ["O", 0.8751, 0.6378, 0.7186], ["Ti", 0.6441, 0.923, 0.6614], ["O", 0.7346, 0.793, 0.6741], ["O", 0.6445, 0.6021, 0.7103], ["O", 0.8797, 0.2788, 0.553], ["O", 0.916, 0.3794, 0.8683], ["O", 0.8466, 0.8816, 0.4669], ["O", 0.9158, 0.8474, 0.9785], ["O", 0.2871, 0.0184, 0.9468], ["O", 0.274, 0.9975, 0.855], ["O", 0.0994, 0.9359, 0.7179], ["Ti", 0.1979, 0.2704, 0.9502], ["O", 0.4971, 0.8904, 0.6442], ["O", 0.1184, 0.4164, 0.9509], ["Si", 0.7475, 0.7021, 0.7129], ["O", 0.485, 0.9467, 0.8815], ["Ti", 0.885, 0.3345, 0.7507], ["O", 0.1309, 0.172, 0.9919], ["O", 0.9755, 0.3038, 0.7041], ["O", 0.6487, 0.9832, 0.9383], ["O", 0.9533, 0.8275, 0.7676], ["O", 0.2577, 0.2211, 0.8984], ["Si", 0.6915, 0.1218, 0.9365], ["Si", 0.9895, 0.7898, 0.5784], ["O", 0.4504, 0.9509, 0.4859], ["O", 0.7308, 0.7759, 0.7567], ["O", 0.0045, 0.6335, 0.813], ["O", 0.9018, 0.7642, 0.8973], ["Si", 0.6606, 0.0462, 0.756], ["O", 0.9761, 0.7043, 0.5353], ["O", 0.0895, 0.1902, 0.5657], ["Ti", 0.3494, 0.0814, 0.9031], ["Ti", 0.1675, 0.0487, 0.6856], ["Ti", 0.6416, 0.5229, 0.8427], ["O", 0.0268, 0.922, 0.567], ["O", 0.0709, 0.7396, 0.6162], ["O", 0.5998, 0.5441, 0.5892]]}, "definitions": "The barrier for holes is the channel's valence edge less the insulator's, and that for electrons is the insulator's conduction edge less the channel's. By our own rule, the glass's valence edge passes over one filled level for every 20 anions, which in oxides usually puts it 0.2 to 0.7 eV under the highest, and with nitrogen can put it further. Its conduction edge passes over up to as many empty levels that are spread over fewer than ten atoms.", "run_times": ["r²SCAN and HSE06 on the channel's crystal in our DFT code (8 atoms): 85 s on 16 vCPUs (Intel Xeon).", "melt, quench and vibrations of the glass with PET-MAD, 6 runs (108 atoms): 1,523 to 1,794 s each on 4 vCPUs (AMD EPYC).", "r²SCAN relaxation of the glass in our DFT code, 6 runs (108 atoms): 120 to 545 s each on 16 vCPUs (AMD EPYC, Intel Xeon).", "levels of the glass in our DFT code, once with HSE06 and twice with dielectric-dependent PBE0, 6 runs (108 atoms): 301 to 599 s each on 16 vCPUs (AMD EPYC, Intel Xeon).", "melt and quench of the insulator on the channel with PET-MAD, 10 runs (238 atoms): 766 to 1,601 s each on 16 vCPUs (AMD EPYC, Intel Xeon).", "r²SCAN relaxation of the stack in our DFT code, 10 runs (238 atoms): 201 to 669 s each on 16 vCPUs (AMD EPYC, Intel Xeon)."]}